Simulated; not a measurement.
{"formula": "Cu2TiS3", "space_group": "P2_1/m", "property": "electric field gradients and quadrupole couplings", "method": {"name": "r²SCAN+rVV10", "program": "dft", "known_error": "In our tests on 74 crystals, 83 quadrupole couplings of various elements lay typically 10% from the measured ones, and within 25% four times in five, though small ones can be far off."}, "notes": ["The gradients are for atoms at rest. Vzz is the tensor's principal value of largest size. A coupling is the size of eQVzz/h, for the isotope's tabulated quadrupole moment Q (Stone, IAEA, INDC(NDS)-0833, 2021). A site's number counts its element's sites in the structure's order.", "The remaining notes are on the crystal's structure and ground state.", "r²SCAN+rVV10 puts Cu's and Ag's filled d levels too high, so such a compound's gap is typically 0.6 to 1.1 eV too narrow, and can close."], "caution": "Some of these results are doubtful; see the notes after them.", "structure": {"cell": {"a": 6.623, "b": 3.481, "c": 9.39, "beta": 98.12}, "sites": [["Cu", "2e", 0.0766, 0.25, 0.4182], ["Cu", "2e", 0.6078, 0.25, 0.0771], ["Ti", "2e", 0.2399, 0.25, 0.7075], ["S", "2e", 0.5592, 0.25, 0.8272], ["S", "2e", 0.722, 0.25, 0.4802], ["S", "2e", 0.941, 0.25, 0.1789]], "relaxed_in": "r²SCAN+rVV10", "starting_structure": "a calculated one from the Alexandria database"}, "values": {"sites": {"Cu1": {"Vzz_1e21_V_per_m2": -1.5, "asymmetry": 0.07, "Vzz_axis": "at 27° to its shortest bond (to S)", "isotope": "63Cu", "quadrupole_coupling_size_MHz": 8.0, "highest_NQR_line_MHz": 4.0}, "Cu2": {"Vzz_1e21_V_per_m2": 2.59, "asymmetry": 0.36, "Vzz_axis": "towards a neighbouring S", "isotope": "63Cu", "quadrupole_coupling_size_MHz": 13.8, "highest_NQR_line_MHz": 7.04}, "Ti": {"Vzz_1e21_V_per_m2": -1.55, "asymmetry": 0.93, "isotope": "49Ti", "quadrupole_coupling_size_MHz": 9.24, "highest_NQR_line_MHz": 1.8}, "S1": {"Vzz_1e21_V_per_m2": -4.12, "asymmetry": 0.64, "isotope": "33S", "quadrupole_coupling_size_MHz": 6.92, "highest_NQR_line_MHz": 3.69}, "S2": {"Vzz_1e21_V_per_m2": -5.06, "asymmetry": 0.5, "isotope": "33S", "quadrupole_coupling_size_MHz": 8.49, "highest_NQR_line_MHz": 4.42}, "S3": {"Vzz_1e21_V_per_m2": 6.19, "asymmetry": 0.28, "isotope": "33S", "quadrupole_coupling_size_MHz": 10.4, "highest_NQR_line_MHz": 5.26}}}, "ground_state": {"method": "r²SCAN+rVV10", "program": "dft", "energy_above_hull_meV_per_atom": 80, "magnetic_order": "none"}, "notes_on_the_results": {"notes": ["By Löwdin's projections, Cu1's d orbitals hold 9.73 electrons, and dxy + dx²−y² − (dxz + dyz)/2 − dz² is +0.05, with z along the axis of Vzz; Cu2's d orbitals hold 9.71 electrons, and dxy + dx²−y² − (dxz + dyz)/2 − dz² is +0.04, with z along the axis of Vzz. These counts move charge from anions to cations, so they compare only between sites with like neighbours, and to about 0.03 electron. A positive imbalance makes Vzz more positive, but uneven p orbitals, which aren't counted, often outweigh it.", "Where the asymmetry is near 1, Vzz's sign and axis say little.", "The remaining notes are on the crystal's structure and ground state.", "Another structure of this formula, one built by analogy with a form of Cu₂TiTe₃, in space group C2/m, lies 65 meV per atom below the crystal."]}, "run_times": {"this_property": ["r²SCAN+rVV10 single point with electric field gradients (12 atoms, 180 k-points): 11 s on 16 vCPUs (AMD EPYC).", "r²SCAN+rVV10 single point (12 atoms, 180 k-points): 10 s on 16 vCPUs (AMD EPYC).", "Together these used 5.6 vCPU-minutes."]}}